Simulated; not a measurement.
{"formula": "Ba4LaTiNb3O15", "space_group": "P3m1", "property": "large polarons", "method": {"name": "r²SCAN, by Fröhlich's model and Feynman's solution of it, from the band masses, the Born charges and the vibrations at Γ", "program": "dft", "known_error": "In our tests on six simple semiconductors and halides, the electrons' coupling lay within 20% of the value that follows from measurements in five (listed by Devreese, arXiv:cond-mat/0004497) and was half of it in CuCl (whose measured phonon we took from memory), and holes, edges of d or f bands and compounds of Pb, Bi or Po weren't tested."}, "notes": ["Masses are in electron masses, at the polar phonons' energy from each band edge, and α is the Fröhlich coupling. The model leaves out short-range forces, which can trap a carrier whatever its α.", "The remaining notes are on the crystal's structure and ground state.", "In a wide-gap oxide of Ti, V, Nb, Ta, Mo or W, the gap in r²SCAN is typically 0 to 15% below the measured edge of absorption, by our tests."], "caution": "Some of these results are doubtful; see the notes after them.", "values": {"electron_frohlich_coupling": null, "electron_polaron_binding_meV": null, "electron_polaron_mass_m_e": null, "hole_frohlich_coupling": null, "hole_polaron_binding_meV": null, "hole_polaron_mass_m_e": null, "mean_longitudinal_polar_phonon_meV": null}, "structure": {"cell": {"a": 5.74, "c": 11.68}, "sites": [["Ba", "1a", 0, 0, 0], ["Ba", "1a", 0, 0, 0.3691], ["Ba", "1b", "1/3", "2/3", 0.1486], ["Ba", "1c", "2/3", "1/3", 0.5771], ["La", "1b", "1/3", "2/3", 0.7879], ["Ti", "1a", 0, 0, 0.6806], ["Nb", "1b", "1/3", "2/3", 0.4761], ["Nb", "1c", "2/3", "1/3", 0.259], ["Nb", "1c", "2/3", "1/3", 0.8844], ["O", "3d", 0.1695, 0.8305, 0.5827], ["O", "3d", 0.4967, 0.5033, 0.9532], ["O", "3d", 0.4977, 0.5023, 0.3844], ["O", "3d", 0.8311, 0.1689, 0.1858], ["O", "3d", 0.8359, 0.1641, 0.7691]], "relaxed_in": "r²SCAN", "starting_structure": "a calculated one from the Materials Project"}, "ground_state": {"method": "r²SCAN", "program": "dft", "energy_above_hull_meV_per_atom": 15, "magnetic_order": "none"}, "notes_on_the_results": {"notes": ["A vibration at Γ is imaginary, at 97i cm⁻¹, so the crystal would distort. That vibration's kinetic energy is 100% O.", "ε∞ is 4.91. What follows is for the undistorted crystal, and leaves out any vibration that stays imaginary with the long wave's own field. By the others, 1/ε∞ − 1/ε₀, as a mean over directions, is 0.204. The longitudinal polar modes that screen most lie between 26 and 96 meV. One mean stands for them only roughly. Of all this, only ε∞ counts as a value.", "Electrons, at Γ: the conductivity mass is 1.6, and α uses ⟨√m⟩² = 2.6. Summed over the polar modes, α is 5.27, and with a mean phonon of 57 meV the length √(ħ/2mω) is 5.1 Å. The polaron is bound by 328 meV, and its mass is 38. With the band's anisotropy, the coupling is taken to add to the polaron's mass as α = 7.63 would in a round band. By direction and band, the masses run from about 1.1 to 18 or more, so one mass stands for them only roughly. The polaron's mass is unsure, since at so strong a coupling it rises steeply with any error in α, and the carrier may trap itself. None of these numbers for the electrons counts as a value, since the crystal would distort.", "Holes, at A: the conductivity mass is 1.2, and α uses ⟨√m⟩² = 6.5. Summed over the polar modes, α is 8.39, and with a mean phonon of 58 meV the length √(ħ/2mω) is 3.2 Å. The polaron is bound by 604 meV, and its mass is 33. By direction and band, the masses run from about 2.3 to 20 or more, so one mass stands for them only roughly. The polaron's binding and mass are unsure, since so strongly coupled a carrier may well trap itself and hop, which a large polaron's model doesn't describe. None of these numbers for the holes counts as a value, since the crystal would distort, and since in some directions their band turns back short of the energy at which its mass is fitted, which can make the conductivity mass several times too light.", "The remaining notes are on the crystal's structure and ground state.", "Learned potentials relaxed some other structures of this formula and put them higher, and DFT didn't calculate them, so one may still be lower."]}, "run_times": {"this_property": ["r²SCAN DFPT Γ-point phonons, permittivity and Born charges with their ground state (24 atoms, 36 k-points, further k-points of its own for the field's response): 1.8 min on 16 vCPUs (Intel Xeon).", "r²SCAN single point with band energies, 2 runs (24 atoms, 36 k-points, bands at 56 k-points): 12 to 18 s each on 16 vCPUs.", "Together these used 37 vCPU-minutes."]}}